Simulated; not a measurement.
{"formula": "Mg3AgZn2", "space_group": "P4/mmm", "property": "plasma frequency and Fermi velocity", "method": {"name": "r²SCAN", "program": "The DFT code and BoltzTraP2 26.3.1", "known_error": "In our tests on 28 metals, its plasma frequencies missed the measured ones by 13% in the median and were mostly too high, most of all in the magnets Fe and FeSn, at 1.7 and 2.6 times the measured."}, "notes": ["BoltzTraP2 interpolated the bands from 1200 irreducible k-points. The sums over the Fermi surface are at 300 K, without spin–orbit coupling. The plasma frequency is Drude's, unscreened. All electrons are taken to have one mean free path λ, which isn't calculated. Correlations that make electrons heavier are left out."], "structure": {"cell": {"a": 3.307, "c": 9.647}, "sites": [["Mg", "1a", 0, 0, 0], ["Mg", "2g", 0, 0, 0.3305], ["Ag", "1d", 0.5, 0.5, 0.5], ["Zn", "2h", 0.5, 0.5, 0.1638]], "relaxed_in": "r²SCAN", "starting_structure": "a calculated one from the Alexandria database"}, "values": {"plasma_frequency_eV": 7.6, "rms_fermi_velocity_1e5_m_per_s": 12.2, "resistivity_times_mean_free_path_1e-16_ohm_m2": 10.8, "lowest_plasma_frequency_eV": 7.31, "highest_plasma_frequency_eV": 7.75, "resistivity_times_mean_free_path_along_best_axis_1e-16_ohm_m2": 10.4, "resistivity_times_mean_free_path_along_worst_axis_1e-16_ohm_m2": 11.6}, "ground_state": {"method": "r²SCAN", "program": "dft", "energy_above_hull_meV_per_atom": 45, "magnetic_order": "none"}, "notes_on_the_results": {"notes": ["The plasma frequency is 7.75 eV in the ab plane and 7.31 along c, with a root mean square of 7.60. On their own k-mesh, these sums have 0.26 states per eV and atom at the Fermi level.", "The resistivity times λ is 10.4 × 10⁻¹⁶ Ω m² in the ab plane and 11.6 along c, with a harmonic mean of 10.8."]}, "run_times": {"this_property": ["r²SCAN single point with band energies, 5 runs (6 atoms, 432 k-points): from 19 s (bands at 84 k-points) to 34 s (bands at 320 k-points) on 4 vCPUs, summing to 2.4 min.", "r²SCAN single point with band energies, 2 runs (6 atoms, 432 k-points): 10 s (bands at 462 k-points) and 15 s (bands at 1,200 k-points) on 16 vCPUs (Intel Xeon).", "BoltzTraP2, band interpolation and Boltzmann transport, 4 runs (6 atoms, 5 bands): from 10 s (192 irreducible k-points) to 16 s (1,200 irreducible k-points) on 4 vCPUs (AMD EPYC), summing to 51 s.", "Together these used 19 vCPU-minutes."]}}